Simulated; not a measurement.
{"formula": "Mn2PtAuSb2", "space_group": "R3m", "property": "relaxed structure and formation energy", "method": {"name": "r²SCAN", "program": "dft", "known_error": "On magnetic metals in our tests, it missed measured formation enthalpies by 0.08 eV per atom and volumes by 2% on average. Its competing phases and elements may have used any of our builds. Put on one zero, their energies agreed within 0.13 meV per atom in nine of ten, but about one magnetic run in fifty ended in another state."}, "notes": ["A learned potential took the relaxation's first steps, and DFT finished it. No distortion of lower symmetry was looked for, except any that an order of spins or orbitals brings, so the crystal may be unstable against one.", "The values with spin–orbit coupling rest on a further run, with no atom moved and the spins started along c. All the others leave it out.", "The hull is built from a list of measured and predicted phases of these elements, in the same method. Most of those were relaxed by a learned potential and then loosely by DFT, which in a few left the potential's cell as it was.", "In our tests the cohesive energies of 22 transition metals missed by 0.4 eV per atom on average, and a compound carries its elements' errors in proportion.", "The states at the Fermi level are averaged over about 0.1 eV.", "A label such as Mn1 counts that element's sites, in the structure's order.", "Our list of phases has no other structure of this formula, so none was compared.", "The relaxed crystal is itself among the listed phases, one from the Materials Project.", "r²SCAN can give a metal moments that are too large, or that the real one lacks, and can choose the wrong order.", "r²SCAN's large moments on Mn made several metals' volumes over 5% too large in our tests."], "values": {"formation_energy_eV_per_atom": -0.423, "energy_above_hull_meV_per_atom": 15, "cohesive_energy_eV_per_atom": 3.86, "band_gap_eV": 0.0, "states_at_fermi_level_per_eV_per_atom": 0.2, "unenhanced_sommerfeld_coefficient_mJ_per_K2_per_mol_of_atoms": 0.47, "density_g_per_cm3": 9.82, "volume_Å3_per_atom": 21.02, "magnetic_order": "ferromagnetic", "kind_of_order_is_decided_in_this_method": true, "net_moment_μB_per_formula_unit": 9.06, "formation_energy_with_spin_orbit_eV_per_atom": -0.424, "band_gap_with_spin_orbit_eV": 0.0, "states_at_fermi_level_with_spin_orbit_per_eV_per_atom": 0.2, "dimensions_of_bonding": 3, "is_polar": true, "nearest_neighbours_Å": {"Mn–Pt": 2.66, "Pt–Sb": 2.69, "Mn–Au": 2.75}, "neighbours": {"Mn1": "1 Pt at 2.66 Å, 3 Au at 2.75 Å and 6 Sb (3 at 3.16 and 3 at 3.24 Å)", "Mn2": "3 Pt at 2.72 Å, 1 Au at 2.82 Å and 6 Sb (3 at 3.09 and 3 at 3.15 Å)", "Pt": "4 Mn (1 at 2.66 and 3 at 2.72 Å) and 4 Sb (1 at 2.69 and 3 at 2.71 Å)", "Au": "4 Mn (3 at 2.75 and 1 at 2.82 Å) and 4 Sb (3 at 2.77 and 1 at 2.79 Å)", "Sb1": "1 Pt at 2.69 Å, 3 Au at 2.77 Å and 6 Mn (3 at 3.15 and 3 at 3.24 Å)", "Sb2": "3 Pt at 2.71 Å, 1 Au at 2.79 Å and 6 Mn (3 at 3.09 and 3 at 3.16 Å)"}, "lowest_mixture_of_other_formulas": [{"formula": "MnAu", "space_group": "P4/mmm", "share_of_atoms": 0.333, "formation_energy_eV_per_atom": -0.345, "structure_is_from": "the Materials Project"}, {"formula": "PtSb2", "space_group": "Pa-3", "share_of_atoms": 0.25, "formation_energy_eV_per_atom": -0.53, "structure_is_from": "the Materials Project"}, {"formula": "MnPtSb", "space_group": "F-43m", "share_of_atoms": 0.25, "formation_energy_eV_per_atom": -0.607, "structure_is_from": "the Materials Project"}, {"formula": "MnSb", "space_group": "P6_3/mmc", "share_of_atoms": 0.167, "formation_energy_eV_per_atom": -0.235, "structure_is_from": "the Materials Project"}], "energy_above_that_mixture_meV_per_atom": 15}, "structure": {"cell": {"a": 4.461, "c": 21.947}, "sites": [["Mn", "3a", 0, 0, 0], ["Mn", "3a", 0, 0, 0.4946], ["Pt", "3a", 0, 0, 0.1214], ["Au", "3a", 0, 0, 0.6231], ["Sb", "3a", 0, 0, 0.2438], ["Sb", "3a", 0, 0, 0.75]], "relaxed_in": "r²SCAN", "before_relaxation": {"source": "a calculated one from the Alexandria database", "space_group": "R3m", "cell": {"a": 4.485, "c": 22.02}, "sites": [["Mn", "3a", 0, 0, 0], ["Mn", "3a", 0, 0, 0.4943], ["Pt", "3a", 0, 0, 0.1211], ["Au", "3a", 0, 0, 0.6232], ["Sb", "3a", 0, 0, 0.2437], ["Sb", "3a", 0, 0, 0.7504]]}}, "notes_on_the_results": {"notes": ["The formation energy is relative to antiferromagnetic δ-Mn (lower in r²SCAN than its usual form), fcc Pt, fcc Au and rhombohedral Sb."]}, "run_times": {"relaxation_and_ground_state": ["The learned potential PET-OMat, first guess at the structure, which DFT may not use (6 atoms): 12 s on 4 vCPUs (AMD EPYC).", "r²SCAN single point, 7 runs (spin-polarised): from 17 s (6 atoms, 108 k-points) to 71 s (6 atoms, 864 k-points) on 4 vCPUs (Intel Xeon), summing to 4.2 min.", "r²SCAN single point, 5 runs (spin-polarised, light settings): from 11 s (12 atoms, 128 k-points) to 59 s (24 atoms, 64 k-points) on 16 vCPUs, summing to 2.4 min.", "r²SCAN relaxation, 2 runs (6 atoms, 338 k-points, spin-polarised, 5 steps): 7 to 11 s each on 16 vCPUs (AMD EPYC).", "r²SCAN single point with band energies (6 atoms, 864 k-points, bands at 180 k-points, spin-polarised): 22 s on 16 vCPUs (AMD EPYC).", "r²SCAN single point with band energies, 2 runs (6 atoms, 864 k-points, spin-polarised): 55 s (bands at 9 k-points) and 64 s (bands at 3 k-points) on 4 vCPUs (Intel Xeon).", "r²SCAN single point with density of states (6 atoms, 196 k-points, 1,568-point k-mesh for the density of states, spin-polarised): 12 s on 16 vCPUs (AMD EPYC).", "r²SCAN+SOC single point with density of states (6 atoms, 196 k-points, 1,568-point k-mesh for the density of states): 47 s on 16 vCPUs (Intel Xeon).", "Together these used 90 vCPU-minutes."]}}